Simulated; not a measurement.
{"formula": "Ca(SeH)I", "space_group": "P6_3mc", "property": "Bader charges", "method": {"name": "r²SCAN+rVV10, with Bader's analysis of the density", "program": "our DFT code", "known_error": "In our tests on over 100 crystals, our DFT code's and VASP's mean charges of an element differed by 0.01 e in the median, and by about 0.3 e at most, in perchlorates, where our DFT code's match a calculation with all the electrons."}, "notes": ["A Bader charge is not an oxidation state: in a salt it's usually smaller, and in an alloy it also counts how the atoms share the space.", "Our own script averages the atoms' charges, and gives any maximum of the density on a bond between two like atoms of a non-metal or metalloid to those atoms.", "The values leave out spin–orbit coupling.", "The remaining notes are on the crystal's structure and ground state.", "The gap in r²SCAN+rVV10 is typically 20 to 30% too narrow, by our tests.", "With spin–orbit coupling a gap in r²SCAN+rVV10 is usually too narrow, so it needn't be nearer the real one than the gap without."], "values": {"mean_charges_e": {"Ca": 1.53, "H": -0.03, "Se": -0.73, "I": -0.76}, "mean_basin_volumes_Å3": {"Ca": 14.6, "H": 7.7, "Se": 39.8, "I": 52.7}}, "structure": {"cell": {"a": 4.538, "c": 13.048}, "sites": [["Ca", "2b", "1/3", "2/3", 0], ["H", "2a", 0, 0, 0.208], ["Se", "2a", 0, 0, 0.096], ["I", "2b", "1/3", "2/3", 0.3581]], "relaxed_in": "r²SCAN+rVV10", "starting_structure": "a calculated one, made by putting other elements into a structure from the Materials Project or the Crystallography Open Database and relaxing it with the learned potential PET-OMat"}, "ground_state": {"method": "r²SCAN+rVV10", "program": "our DFT code", "energy_above_hull_meV_per_atom": 40, "magnetic_order": "none"}, "run_times": {"this_property": ["Our DFT code, r²SCAN+rVV10 single point with Bader charges (8 atoms, 192 k-points): 17 s on 4 vCPUs (Intel Xeon)."]}}